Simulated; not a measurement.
{"formula": "GdIrIn", "space_group": "P-62m", "property": "electric field gradients and quadrupole couplings", "method": {"name": "r²SCAN", "program": "dft", "known_error": "These runs use the DFT code's usual PAW data, as the ground state did."}, "notes": ["The gradients are for atoms at rest. Vzz is the tensor's principal value of largest size. A coupling is the size of eQVzz/h, for the isotope's tabulated quadrupole moment Q (Stone, IAEA, INDC(NDS)-0833, 2021). A site's number counts its element's sites in the structure's order.", "Spin–orbit coupling is left out, which can move the gradients at and beside Gd, Ir and In. In our tests it moved some heavy elements' by next to nothing, and Bi's in Bi₂Se₃ by over half.", "The gradient at Gd is less sure than the known error says: in our tests on three metals, Gd's was 0.4 to 1.6 times the measured one.", "The remaining notes are on the crystal's structure and ground state.", "A non-collinear magnetic order, of which none was calculated, may be lower.", "r²SCAN can choose the wrong magnetic order in a metal."], "caution": "Some of these results are doubtful; see the notes after them.", "structure": {"cell": {"a": 7.487, "c": 3.995}, "sites": [["Gd", "3f", 0.4082, 0, 0], ["Ir", "1a", 0, 0, 0], ["Ir", "2d", "1/3", "2/3", 0.5], ["In", "3g", 0.7461, 0, 0.5]], "relaxed_in": "r²SCAN", "starting_structure": "a calculated one from the Materials Project"}, "values": {"sites": {"Gd": {"Vzz_1e21_V_per_m2": -5.52, "asymmetry": 0.01, "isotope": "155Gd", "quadrupole_coupling_size_MHz": 170, "highest_NQR_line_MHz": 84.8}, "Ir1": {"Vzz_1e21_V_per_m2": 15.1, "asymmetry": 0.05, "Vzz_axis": "along c", "isotope": "191Ir", "quadrupole_coupling_size_MHz": 298, "highest_NQR_line_MHz": 149}, "Ir2": {"Vzz_1e21_V_per_m2": 27.5, "asymmetry": 0.02, "Vzz_axis": "along c", "isotope": "191Ir", "quadrupole_coupling_size_MHz": 543, "highest_NQR_line_MHz": 272}, "In": {"Vzz_1e21_V_per_m2": 3.8, "asymmetry": 0.47, "isotope": "115In", "quadrupole_coupling_size_MHz": 70.9, "highest_NQR_line_MHz": 11.6}}}, "ground_state": {"method": "r²SCAN", "program": "dft", "energy_above_hull_meV_per_atom": 0, "magnetic_order": "antiferromagnetic", "kind_of_order_is_decided_in_this_method": false}, "notes_on_the_results": {"notes": ["At Ir1, a coarser mesh of k-points changes the gradient by 5%.", "By Löwdin's projections in the DFT code, Ir1's d orbitals hold 8.21 electrons, and dxy + dx²−y² − (dxz + dyz)/2 − dz² is +0.06, with z along the axis of Vzz; Ir2's d orbitals hold 8.21 electrons, and dxy + dx²−y² − (dxz + dyz)/2 − dz² is −0.05, with z along the axis of Vzz. These counts move charge from anions to cations, so they compare only between sites with like neighbours, and to about 0.03 electron. A positive imbalance makes Vzz more positive, but uneven p orbitals, which aren't counted, often outweigh it.", "The gradient at Ir1 and Ir2 is less sure than the known error says.", "At Gd and In, a coarser mesh of k-points may change the gradient by up to a quarter, or by 0.04 × 10²¹ V/m² where it is small.", "The gradients are those of the magnetic state, whose order, uneven filling of the orbitals or slight distortion can give a site a gradient or an asymmetry that the structure's symmetry forbids. Where it makes a site's atoms differ, the largest is given. Vzz runs from −5.52 to −5.28 at Gd and from +3.66 to +3.80 at In. An NQR line leaves out the hyperfine field of that order, which would split it.", "The remaining notes are on the crystal's structure and ground state.", "The magnetic order is undecided, since the lowest states are too close to rank with confidence."]}, "run_times": {"this_property": ["r²SCAN single point with electric field gradients (18 atoms, 576 k-points, spin-polarised): 4.3 min on 16 vCPUs (Intel Xeon).", "r²SCAN single point with electric field gradients on a coarser k-mesh as a check (18 atoms, 245 k-points, spin-polarised): 1.8 min on 16 vCPUs (Intel Xeon).", "r²SCAN single point (18 atoms, 288 k-points, spin-polarised): 2.5 min on 16 vCPUs (AMD EPYC).", "Together these used 2.3 vCPU-hours."]}}